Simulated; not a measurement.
{"formula": "Pb2MgWO6", "space_group": "Pnma", "property": "band gap under pressure", "method": {"name": "r²SCAN, from cells of slightly less and more volume with the shape and atoms relaxed, at 0 K", "program": "dft", "known_error": "In our tests of r²SCAN on nine mostly stiff crystals without moments, the gap's dE/d ln V was on average 1.0 eV from the measured one and its dE/dP 7 meV per GPa, though a soft crystal's error per GPa can be many times that."}, "notes": ["The slopes leave out spin–orbit coupling, which can change them.", "The remaining notes are on the crystal's structure and ground state.", "The gap in r²SCAN is typically 20 to 30% too narrow, by our tests."], "caution": "Some of these results are doubtful; see the notes after them.", "values": {"gap_slope_with_pressure_meV_per_GPa": -10.4, "gap_slope_with_log_volume_eV": 1.0, "least_direct_gap_slope_with_log_volume_eV": 1.0, "hydrostatic_bulk_modulus_GPa": 95.6}, "structure": {"cell": {"a": 11.493, "b": 7.916, "c": 5.738}, "sites": [["Pb", "8d", 0.1473, 0.0067, 0.2093], ["Mg", "4c", 0.3789, 0.25, 0.2462], ["W", "4c", 0.1135, 0.25, 0.7434], ["O", "4c", 0.0026, 0.25, 0.9845], ["O", "4c", 0.01, 0.25, 0.5055], ["O", "4c", 0.2358, 0.25, 0.0275], ["O", "4c", 0.2501, 0.25, 0.5406], ["O", "8d", 0.1341, 0.0102, 0.7732]], "relaxed_in": "r²SCAN", "starting_structure": "a measured one from the Crystallography Open Database"}, "ground_state": {"method": "r²SCAN", "program": "dft", "energy_above_hull_meV_per_atom": 0, "band_gap_eV": 2.75, "band_gap_with_spin_orbit_eV": 2.69, "magnetic_order": "none"}, "notes_on_the_results": {"notes": ["With 2% less and more volume (steps of 0.02 in ln V), and the shape and atoms relaxed, the pressure changes by +2.06 and −1.77 GPa, which is a bulk modulus of 95.6 GPa. Each 1% of volume changes a by 0.41%, b by 0.14% and c by 0.45%.", "The r²SCAN gap changes by −20 meV when squeezed and by +19 meV when stretched, so dE/d ln V is 1.00 eV and dE/dP is −10.4 meV per GPa.", "The gap stays direct, so the least direct gap has nearly the same slope.", "A slope of under 1 eV in the volume is within the method's error, so even its sign is unsure."]}, "run_times": {"this_property": ["r²SCAN relaxation in a fixed cell, 8 runs (40 atoms, 80 k-points): from 25 s (4 steps) to 1.9 min (6 steps) on 16 vCPUs, summing to 8.5 min.", "r²SCAN single point with band energies, 3 runs (40 atoms, 16 k-points, bands at 33 k-points): 11 to 24 s each on 16 vCPUs, summing to 47 s.", "Together these used 2.5 vCPU-hours."]}}